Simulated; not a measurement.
{"film": "Co", "face": "Co(0001)", "precursor": "CoCp(CO)2", "co_reactants": ["CH3CH2OH"], "abbreviations": {"CpH": "cyclopentadiene, C5H6", "Cp": "cyclopentadienyl, C5H5"}, "about": "A calculated cycle of thermal atomic layer deposition (ALD), in growth on one face of the film itself, so it says nothing of nucleation on another material. Its values are calculated, and use a measurement only where they say so. The precursor and the process may never have been tried, and volatility wasn't calculated. * marks an adsorbed species, (g) a gas and (s) a solid. Formulas show which atoms are joined, and no multiple bonds.", "caveat": "In rev-vdW-DF2's tests of this slab with Cl, CO and an adatom, a finer k-mesh than the energies' moved an energy of adsorption by up to 0.02 eV (1.2%), a wider cell (where the site was the same) by 0.01 eV (0.7%), and more held layers by 0.02 eV (0.9%), where the percentages are of those energies' mean size. r²SCAN+rVV10 makes the clean slab a stronger magnet than rev-vdW-DF2 does (1.80 μB an atom against 1.67), and can stand apart on it: counted from CH₄ and H₂, it puts a C atom 0.67 eV higher, against at most 0.13 on the pure metals without spin.", "series": ["Thermal ALD on Co(0001) with CH3CH2OH, in which the metal's precursor changes", "Thermal ALD on Co(0001) from CoCp(CO)2, in which the co-reactant changes", "Thermal ALD from CoCp(CO)2 and CH3CH2OH, in which the film or its face changes"], "conditions": "CoCp(CO)2 at 10 Pa for 2 s, then CH3CH2OH at 100 Pa for 10 s, each followed by 5 s in vacuum.", "method": {"slab": "The slab was cut from the crystal at rev-vdW-DF2's lattice (a = 2.478, c = 4.003 Å), and is 6.0 Å thick, with its lowest 50% of atoms held. It's a magnet in rev-vdW-DF2, with up to 1.7 μB on an atom, and the learned potentials that proposed its structures take no spin.", "dft": "Plane-wave PAW DFT in our DFT code. Each adsorbed fragment and each step was calculated alone on a slab about 11 to 14 Å wide. Learned potentials proposed poses and paths, and rev-vdW-DF2 gave the structures and the adsorbates' harmonic vibrations. r²SCAN+rVV10, optB88-vdW and RPBE are single points on those. optB88-vdW is close kin to rev-vdW-DF2, so their agreement shows little. RPBE has no dispersion, and can leave a molecule unbound on those structures, which acts as a false barrier to its landing, so its kinetics means little for bulky precursors.", "network": "The steps were listed by rule: the loss of each ligand, the scissions of small fragments, chosen transfers of H and of ligands, and the ways to volatile products. A step outside that list may be faster. A metal complex or silane that any of our cycles doses is taken only in the pose in which it lands, even where a step makes it on the face. Some have a form that is lower by 0.2 to about 2 eV, so such a step can be far too slow. A larger ligand breaks down only by the one or two routes that a rough search with the learned potential PET-MAD found easiest, and takes H in one order. That choice matters: for one Ru precursor, adding other cycles' carbon fragments cut the growth 7 to 600 times, and the precursor's own deposition thousands of times.", "rates": "Harmonic transition-state theory, on the adsorbates' own modes less a saddle's lowest, with those under 50 cm⁻¹ raised to that, and ideal gases with their full entropy. There's no tunnelling, and equivalent paths count once. Diffusion and a molecule's landing in its adsorbed state are assumed to have no barrier. An atom joins or leaves a solid, with no barrier, as a bare adatom. On a flat face a lone one usually lies well above the solid, so the last ligand may leave more easily at a real step or island. A metal atom can also do so with one of the face's O, as at a kink, and in a further run with one halogen. Either can give etching, which may or may not be real. Where DFT's layers of a compound film's own elements, or of Al or Zn, gather into islands, atoms also pass straight between those and the solids, which can speed etching as well as growth, though a step's values are a lone adatom's. Other atoms first have to leave theirs.", "simulation": "Our own mean-field rate equations, with 15 sites a nm² and nothing fitted to measurements, ran from the clean face for up to 100 cycles. Residues can go on building up for thousands, so even a growth that isn't marked as still changing may later fall, or stop. By-products never return, one with a metal, Si or B but no C or H leaves no faster than its vapour pressure in that functional allows (where it isn't also a reactant, and the calculated solids and 100 Pa of O2 can make it up; RPBE's is often many powers of ten above the others', and can give false etching), and the face keeps its structure. In a cycle, residues stay on top and block the face, and a solid that their chemical potentials favour is only noted. The precursor was also run by itself, on the steps that all its cycles on this face share, and once more with its metal's carbides, nitrides, oxides and phosphides free to grow and one atomic layer of the film within reach. Any carbon of its own can also become graphite, with no barrier, in a third such run, and in no other. In those three its own O, and its N except on a nitride, are crowded as its other fragments are. No other solid has a surface of its own, so the model can miss the growth of an oxide that ends a real window. The cycles ended sooner only where they repeated exactly, or were very slow to integrate. Any others are marked as still changing if their deposit varied by over 5% plus 0.005 atoms a nm² in the last 30, unless they swing. A swing's mean can depend on the time steps. Bare foreign adatoms that are under 1e-20 a site name no solid, unless the face also holds islands of them, or bare carbon chains.", "crowding": "A fragment's binding weakens as in DFT's layers of it, or of one with the same two or more atoms other than H, and steeply beyond the densest, which a small cell can make too sharp for a large ligand. Any other, and NH3, is raised by the layer's spreading pressure times its van der Waals footprint, and if it's volatile by at most its binding. Any attraction in DFT's layers is left out, unless single atoms gather into islands. A gas with a calculated vapour pressure counts as volatile above 1e-4 Pa, a sharp switch that can itself start or stop the growth. Only this cycle's own layers lend their curves, so another cycle on this face may crowd the same fragment differently. A molecule that may lie on top of the layer takes almost no room, so one that evaporates slowly can pile up past a layer. A metal complex's saddle is raised as its reactants are, and any other by the mean of its two sides. There are no hydrogen bonds between unlike species, so NH3 and H2O are hindered too much. In 5678 of our rev-vdW-DF2 calculations of a fragment or a saddle in a layer of another, made after this rule was chosen, the mean rise was 0.52 eV, and 0.80 eV by this rule, whose mean error was 0.50 eV (77% of the rises' mean size). 40% of those layers were of O, CO, Cl or F, and 75% on pure metals. A full layer can jam, since a step's products need their whole size in it, which can give a false lack of growth. Growth can be very sensitive to those sizes: making one residue 7% smaller cut one cycle's a hundredfold, and giving fragments that differ only in H their own sizes, in place of one, moved some onsets by over 200 K, in several functionals alike. The model also assumes that H crowds only H, that bare metal atoms crowd only each other, that a co-reactant's own O, N, halogen, Si, B, Al or Zn species crowd only each other (but for O beside a halide or oxide precursor), and that all the rest crowd each other. In DFT's layers those groups do crowd each other. The assumption stands in for a real layer's defects and for reactions on top of it, so the groups' amounts can add up to more than a real face holds. One further run has a single group. Where a layer was calculated in two cells, and its lone fragment binds more strongly in the wider one than in the narrower, that gain is left out, as is any smaller repulsion."}, "checks_against_measurements": ["This model missed our pass mark against published processes (70% of each outcome right, and temperatures within 50 K, better than guessing their median and 75% in order). So did an earlier version, whose cases guided its changes. It ran at its own doses, on flat faces, and is fitted to no case, but wasn't built blind to any. Growth counted, self-limited or not, at any temperature that the paper tried, unless one foreign solid stayed favoured. The figures are rev-vdW-DF2's. Its new cases are too few for a pass. Of 6 processes that grew the metal, it grew it in 3, but all of those are just old cases with one more dose. In 6 that grew an oxide or a nitride, it grew no metal, but nothing else either. For 7 precursors, its temperatures of decomposition were a mean 219 K from the published ones (42% of the absolute temperature; +162 K with its sign), or 120 K (23%; +40 K) if their carbon can become graphite, against 85 K for guessing their median. Many of the published ones are only upper bounds, and one is disputed. On the old cases, which are no test of the changes, it grew the metal in 19 of the 24 that did (RPBE in 4, and rev-vdW-DF2 in 2 if every adsorbate crowds every other), and wrongly in 3 of the 11 that didn't. It was off by 78 K (16%; +58 K) in 18 lowest reported temperatures of growth, against 47 K for guessing, and by 267 K (50%; +255 K) in 8 of decomposition, or 126 K (24%; +37 K) with graphite, against 86 K. Temperatures outside 50 to 650 °C count as those ends, and without graphite 9 of the 15 precursors didn't decompose below 650 °C. Most of the processes that grew the metal burn the ligands of Ru, Rh or Ir, and none confirms the model's growth from a chloride, or of a silicide or an aluminide.", "The model also missed our pass mark on published processes for Co, Cu, Ni, Pt, W and four nitrides, with no silicide or aluminide among them. They were listed beforehand, but the model was then changed after runs on closely related cycles, and a few weren't calculated. In rev-vdW-DF2 it grew the metal in 13 of 15 that did (7 if every adsorbate crowds every other, and 4 in RPBE), though two of those were only a Cu precursor's own decomposition. The count stayed at 13 until more of nitrogen's steps were added, which made it 14, but that came after these results had been seen, so the gain is no test. It grew the metal in just 2 of 12 more that had been set aside as poorer tests. It grew a conducting nitride in 2 of 10 that did, and only from 450 °C. Of 28 that gave an oxide, another nitride or nothing, it wrongly grew the conductor in 11 (4 with that crowding), and nothing in 14. With O₂ or O₃ as the only co-reactant, all 12 processes of Co, Cu, Ni and W really gave oxides, but it gave the metal in 7. It was off by a mean 122 K (23% of the absolute temperature; +89 K with its sign) in 11 lowest reported temperatures of growth, most of all on the nitrides, against 79 K for guessing their median. In 11 temperatures of decomposition, many only bounds and none on Cu or Ni, it was off by 264 K (51%; +264 K), or 135 K (26%; +84 K) with graphite, against 66 K. Those figures count as 650 °C the 2 that didn't grow below that, and the 7 that didn't decompose (1 with graphite).", "Against the tabulated enthalpies of 26 whole reactions of 12 precursors (halides, carbonyls and RuO₄), for each molecule of precursor, the mean absolute error was 1.57 eV (47% of the mean size) in rev-vdW-DF2, 1.59 (47%) in r²SCAN+rVV10, 1.94 (57%) in optB88-vdW and 1.76 (52%) in RPBE. Every one was too far uphill in every method, so the methods' spread doesn't show this error. VASP repeated three of them in all but RPBE, and was a further 0.05 to 0.36 eV uphill (2% to 13% of the error). In rev-vdW-DF2, 93 differences between them of over 0.3 eV (5.1 on average) were 15% off, and 95% had the right sign. So rev-vdW-DF2 missed our pass mark (0.5 eV and 15%). For 3 that burn two precursors' ligands, the mean absolute error was 5.53 eV (8.9% of the mean size) in rev-vdW-DF2, 4.46 (7.1%) in r²SCAN+rVV10, 5.67 (9.1%) in optB88-vdW and 4.88 (7.8%) in RPBE. So rev-vdW-DF2 missed our pass mark (the same).", "Against 15 barriers of small molecules on Ru, Rh, Ir and NiAl, derived from measurements (three are those of functionals that match molecular beams, one of them RPBE), the mean absolute error was 0.41 eV (46% of the mean size) in rev-vdW-DF2, 0.50 (55%) in r²SCAN+rVV10, 0.35 (39%) in optB88-vdW and 0.16 (18%) in RPBE. On average rev-vdW-DF2 put the 7 from the gas 0.56 eV (77%) too low, the 5 splittings on the surface 0.29 eV (31%) too low and the 3 recombinations 0.28 eV (22%) too high. In rev-vdW-DF2, 29 differences between them of over 0.2 eV (0.87 on average) were 58% off, and 86% had the right sign. So rev-vdW-DF2 missed our pass mark (0.2 eV and 25%, with differences under 50% off and 85% right in sign). RPBE met it. Trends between faces are barely tested. No measured case had a halogen, a precursor or a large ligand, or was on Mo or a silicide.", "Against 9 binding energies of H, O and small molecules on Ru, Rh and Ir, derived from measurements, the mean absolute error was 0.33 eV (29% of the mean size) in rev-vdW-DF2, 0.49 (43%) in r²SCAN+rVV10, 0.33 (29%) in optB88-vdW and 0.29 (25%) in RPBE. In rev-vdW-DF2, all of them were too strong. RPBE's error is mostly that of NH₃ and two alkanes, which it binds too weakly or not at all. In rev-vdW-DF2, 7 differences between them of over 0.2 eV (0.61 on average) were 25% off, and 100% had the right sign. So rev-vdW-DF2 missed our pass mark (0.2 eV and 25%, with differences under 50% off and 85% right in sign). Trends between faces are barely tested. No measured case had a halogen, a precursor or a large ligand, or was on Mo or a compound."], "this_network": {"fragments": 78, "steps": {"with a saddle": 103, "with no saddle on their lowest proposed path": 2, "with an estimated top": 4}, "layers": 12}, "how_steps_are_given": "Each functional's list is the reaction energy and the barrier (electronic, in eV), and log10 of the rate constant per second at 200, 300 and 400 °C. All are for the bare face, and count from reactants that lie apart, so crowding changes them. A rate is the constant times each reactant's coverage, and a landing's is for one site at its dose's pressure. The bonds and the prefactor are rev-vdW-DF2's, and the prefactor goes with the electronic barrier at 300 °C. The lists of fastest steps rank only scissions, chosen transfers and desorption, and not additions or most other reverse steps, which may be faster.", "cycle": {"simulation": "rev-vdW-DF2's at 400 °C", "outcome": "no growth of Co, with solid C favoured", "route": "A closed route for one unit of film, which doesn't run at any useful rate. It's pieced together from the commonest steps in any of that simulation's cycles, with a preference for taking up a co-reactant and for ordinary by-products.", "net": {"reaction": "CoCp(CO)2(g) + 1/2 CH3CH2OH(g) → Co(s) + CpH(g) + 1/2 CH3CHO(g) + 2 CO(g)", "electronic energy, and free energy at 200, 300 and 400 °C with each gas at 1 bar, in eV": {"rev-vdW-DF2": [2.19, 0.58, 0.28, -0.01], "r²SCAN+rVV10": [2.2, 0.59, 0.29, 0.0], "optB88-vdW": [2.09, 0.48, 0.18, -0.11], "RPBE": [1.87, 0.26, -0.04, -0.33]}, "agreement": "The functionals disagree on the sign at 300 °C, where they differ by up to 0.33 eV, or 167% of its mean size.", "by_other_methods": {"about": "Enthalpy at 298 K, partly from measurement. The gases and the solid's free atoms are in each method, in Gaussians, with rev-vdW-DF2's vibrations. The atoms condense by their elements' measured enthalpies of sublimation (CRC Handbook, 2000), and a compound forms from its elements in rev-vdW-DF2. It has no spin–orbit coupling, whose lowering of a heavy atom would put deposition further downhill. No rate or simulation uses it. Against the tabulated enthalpies of 12 reductions of gaseous halides and oxides by H₂, the mean absolute error was 0.46 eV (20% of the mean size) in ωB97M-V, 0.55 (23%) in ωB97M(2) and 0.35 (15%) in CCSD(T). So ωB97M-V missed our pass mark (0.5 eV and 15%). On the 26 reactions by which the slabs' methods were checked, the mean absolute error was 0.72 eV (21% of the mean size) in ωB97M-V, 0.85 (25%) in ωB97M(2) and 0.32 (9.4%) in CCSD(T). On the 3 that burn ligands, the mean absolute error was 1.68 eV (2.7% of the mean size) in ωB97M-V, 1.68 (2.7%) in ωB97M(2) and 0.32 (2.1%) in CCSD(T) (on the 1 that gave a value). No scored case had Rh or Ir. The double hybrid ωB97M(2) can break down on Ni and Co complexes: it gives 4.0 eV for Ni(CO)4 → Ni + 4 CO, over twice CCSD(T)'s 1.9. No scored case had Co.", "enthalpy_at_25_°C_eV": {"ωB97M-V": 0.24, "ωB97M(2)": 3.34}}}, "doses": [{"dose": "CoCp(CO)2", "sum": "CoCp(CO)2(g) + CCHCC* → Co(s) + CpH(g) + 2 CO(g) + 4 C*", "steps": [{"step": "CoCp(CO)2(g) → CoCp(CO)2*", "rev-vdW-DF2": [-2.57, 0.0, 3.8, 3.7, 3.7], "r²SCAN+rVV10": [-2.7, 0.0, 3.8, 3.7, 3.7], "optB88-vdW": [-2.45, 0.0, 3.8, 3.7, 3.7], "RPBE": [-0.46, 0.0, 2.6, 1.9, 1.4]}, {"step": "CoCp(CO)2* → CoCp(CO)* + CO*", "rev-vdW-DF2": [-0.28, 0.16, 11.4, 11.7, 11.9], "r²SCAN+rVV10": [-0.15, 0.21, 10.9, 11.3, 11.5], "optB88-vdW": [-0.33, 0.13, 11.7, 12.0, 12.1], "RPBE": [-0.56, 0.12, 11.9, 12.1, 12.2], "bonds_at_the_saddle": "Co–C 2.24 Å", "log10_prefactor": 13.1}, {"step": "CoCp(CO)* → Co(Cp)* + CO*", "rev-vdW-DF2": [0.2, 0.35, 9.2, 9.9, 10.4], "r²SCAN+rVV10": [0.2, 0.41, 8.5, 9.3, 9.9], "optB88-vdW": [0.16, 0.29, 9.8, 10.4, 10.8], "RPBE": [0.03, 0.27, 10.1, 10.6, 11.0], "bonds_at_the_saddle": "Co–C 2.51 Å", "log10_prefactor": 13.0}, {"step": "Co(Cp)* → Co* + (Cp)*", "rev-vdW-DF2": [0.11, 0.52, 7.3, 8.1, 8.6], "r²SCAN+rVV10": [0.1, 0.55, 7.0, 7.9, 8.5], "optB88-vdW": [0.24, 0.66, 5.8, 6.9, 7.6], "RPBE": [0.72, -0.3, 1.8, 3.3], "bonds_at_the_saddle": "Co–C 2.63 Å", "log10_prefactor": 12.6}, {"step": "CCHCC* → CHC* + C2*", "rev-vdW-DF2": [0.23, 1.18, 1.1, 3.3, 4.8], "r²SCAN+rVV10": [0.07, 1.17, 1.2, 3.4, 4.9], "optB88-vdW": [0.24, 1.2, 0.9, 3.1, 4.6], "RPBE": [0.28, 1.25, 0.4, 2.7, 4.3], "bonds_at_the_saddle": "C–C 1.99 Å", "log10_prefactor": 13.7}, {"step": "CHC* → C2* + H*", "rev-vdW-DF2": [0.48, 1.22, 1.7, 3.8, 5.3], "r²SCAN+rVV10": [0.34, 1.28, 1.1, 3.3, 4.9], "optB88-vdW": [0.49, 1.25, 1.4, 3.5, 5.1], "RPBE": [0.53, 1.31, 0.8, 3.1, 4.7], "bonds_at_the_saddle": "C–H 1.69 Å", "log10_prefactor": 14.6}, {"step": "(Cp)* + H* → CpH*", "rev-vdW-DF2": [0.6, 0.84, 3.9, 5.5, 6.6], "r²SCAN+rVV10": [0.61, 0.91, 3.1, 4.8, 6.0], "optB88-vdW": [0.55, 0.88, 3.5, 5.1, 6.3], "RPBE": [0.48, 0.85, 3.7, 5.3, 6.5], "bonds_at_the_saddle": "C–H 1.42 Å", "log10_prefactor": 12.8}, {"step": "CpH* → CpH(g)", "rev-vdW-DF2": [1.7, 1.7, -0.3, 2.8, 4.9], "r²SCAN+rVV10": [1.83, 1.83, -1.7, 1.6, 3.9], "optB88-vdW": [1.56, 1.56, 1.2, 4.0, 6.0], "RPBE": [0.16, 0.16, 13.0, 13.1, 13.1], "log10_prefactor": 17.7}, {"step": "C2* → 2 C*", "times": "2", "rev-vdW-DF2": [0.29, 1.45, -2.0, 0.7, 2.5], "r²SCAN+rVV10": [1.29, 2.15, -9.4, -5.5, -2.7], "optB88-vdW": [0.31, 1.49, -2.4, 0.3, 2.2], "RPBE": [0.58, 1.64, -4.0, -1.0, 1.1], "bonds_at_the_saddle": "C–C 1.90 Å", "log10_prefactor": 13.4}, {"step": "CO* → CO(g)", "times": "2", "rev-vdW-DF2": [1.79, 1.79, -2.8, 0.4, 2.6], "r²SCAN+rVV10": [1.69, 1.69, -1.8, 1.2, 3.3], "optB88-vdW": [1.71, 1.71, -2.0, 1.0, 3.2], "RPBE": [1.22, 1.22, 3.2, 5.3, 6.8], "log10_prefactor": 16.1}, {"step": "Co* → Co(s)", "reaction_energy_eV": {"rev-vdW-DF2": -1.03, "r²SCAN+rVV10": -0.95, "optB88-vdW": -0.98, "RPBE": -0.94}}]}, {"dose": "CH3CH2OH", "sum": "1/2 CH3CH2OH(g) + 4 C* → 1/2 CH3CHO(g) + CCHCC*", "steps": [{"step": "CH3CH2OH(g) → CH3CH2OH*", "times": "1/2", "rev-vdW-DF2": [-0.64, 0.0, 5.1, 5.0, 5.0], "r²SCAN+rVV10": [-0.78, 0.0, 5.1, 5.0, 5.0], "optB88-vdW": [-0.7, 0.0, 5.1, 5.0, 5.0], "RPBE": [0.07, 0.07, 0.5, 0.9, 1.2]}, {"step": "CH3CH2OH* → CH3CH2O* + H*", "times": "1/2", "rev-vdW-DF2": [-0.85, 0.73, 6.7, 7.8, 8.6], "r²SCAN+rVV10": [-1.09, 0.58, 8.4, 9.2, 9.7], "optB88-vdW": [-0.82, 0.79, 6.2, 7.3, 8.1], "RPBE": [-0.57, 0.88, 5.1, 6.5, 7.4], "bonds_at_the_saddle": "O–H 1.24 Å", "log10_prefactor": 14.2}, {"step": "CH3CH2O* → CH3CHO* + H*", "times": "1/2", "rev-vdW-DF2": [0.31, 0.85, 5.4, 6.7, 7.6], "r²SCAN+rVV10": [0.35, 0.84, 5.4, 6.8, 7.7], "optB88-vdW": [0.4, 0.95, 4.3, 5.8, 6.9], "RPBE": [0.53, 1.04, 3.4, 5.0, 6.2], "bonds_at_the_saddle": "C–H 1.55 Å", "log10_prefactor": 14.2}, {"step": "CH3CHO* → CH3CHO(g)", "times": "1/2", "rev-vdW-DF2": [0.97, 0.97, 8.0, 9.7, 10.8], "r²SCAN+rVV10": [1.27, 1.27, 4.8, 7.0, 8.5], "optB88-vdW": [0.97, 0.97, 8.0, 9.6, 10.8], "RPBE": [-0.06, 0.0, 13.0, 13.1, 13.1], "log10_prefactor": 18.2}, {"step": "2 C* → C2*", "times": "2", "rev-vdW-DF2": [-0.29, 1.16, 1.1, 3.2, 4.8], "r²SCAN+rVV10": [-1.29, 0.87, 4.3, 5.9, 7.0], "optB88-vdW": [-0.31, 1.18, 0.9, 3.1, 4.6], "RPBE": [-0.58, 1.06, 2.2, 4.2, 5.5], "bonds_at_the_saddle": "C–C 1.90 Å", "log10_prefactor": 13.5}, {"step": "C2* + H* → CHC*", "rev-vdW-DF2": [-0.48, 0.74, 5.9, 7.3, 8.3], "r²SCAN+rVV10": [-0.34, 0.94, 3.8, 5.6, 6.8], "optB88-vdW": [-0.49, 0.76, 5.7, 7.1, 8.1], "RPBE": [-0.53, 0.78, 5.5, 7.0, 8.0], "bonds_at_the_saddle": "C–H 1.69 Å", "log10_prefactor": 13.9}, {"step": "CHC* + C2* → CCHCC*", "rev-vdW-DF2": [-0.23, 0.95, 2.9, 4.7, 5.9], "r²SCAN+rVV10": [-0.07, 1.1, 1.3, 3.3, 4.8], "optB88-vdW": [-0.24, 0.97, 2.7, 4.5, 5.8], "RPBE": [-0.28, 0.98, 2.6, 4.4, 5.7], "bonds_at_the_saddle": "C–C 1.99 Å", "log10_prefactor": 13.0}]}]}, "competing_reactions": {"fastest_steps_of_each_reactant_and_ligand": {"CoCp(CO)2*": [{"step": "CoCp(CO)2* → CoCp(CO)* + CO*", "values": "as above"}, {"step": "CoCp(CO)2* → Co(cyclo[CCHCHCHCH])(CO)2* + H*", "rev-vdW-DF2": [-0.09, 0.84, 5.9, 7.3, 8.2], "r²SCAN+rVV10": [-0.01, 0.93, 5.1, 6.5, 7.6], "optB88-vdW": [0.01, 0.95, 4.8, 6.3, 7.4], "RPBE": [0.47, 1.12, 3.0, 4.9, 6.1], "bonds_at_the_saddle": "C–H 1.59 Å", "log10_prefactor": 14.7}, {"step": "CoCp(CO)2* → Co(CO)2* + (Cp)*", "note": "Its top isn't a converged saddle, but is held where a learned potential's was.", "rev-vdW-DF2": [-0.07, 1.1, 3.2, 4.6], "r²SCAN+rVV10": [0.06, 1.29, 0.4, 2.6, 4.2], "optB88-vdW": [-0.01, 1.28, 0.5, 2.7, 4.3], "RPBE": [0.21, 1.73, -4.3, -1.2, 0.9], "log10_prefactor": 13.9}, {"step": "CoCp(CO)2* → CoCp(CO)2(g)", "rev-vdW-DF2": [2.57, 2.57, -8.3, -3.6, -0.3], "r²SCAN+rVV10": [2.7, 2.7, -9.7, -4.7, -1.3], "optB88-vdW": [2.45, 2.45, -7.0, -2.5, 0.6], "RPBE": [0.46, 0.46, 13.0, 13.1, 13.1], "log10_prefactor": 19.0}], "CH3CH2OH*": [{"step": "CH3CH2OH* → CH3CH2OH(g)", "rev-vdW-DF2": [0.64, 0.64, 10.0, 11.0, 11.7], "r²SCAN+rVV10": [0.78, 0.78, 8.5, 9.8, 10.6], "optB88-vdW": [0.7, 0.7, 9.4, 10.5, 11.2], "RPBE": [-0.07, 0.0, 13.0, 13.1, 13.1], "log10_prefactor": 16.7}, {"step": "CH3CH2OH* → CH3CH2O* + H*", "values": "as above"}, {"step": "CH3CH2OH* → CH3CHOH* + H*", "rev-vdW-DF2": [0.1, 0.83, 4.8, 6.1, 7.0], "r²SCAN+rVV10": [0.05, 0.9, 4.0, 5.4, 6.4], "optB88-vdW": [0.23, 0.94, 3.7, 5.1, 6.2], "RPBE": [0.51, 1.11, 1.9, 3.6, 4.9], "bonds_at_the_saddle": "C–H 1.55 Å", "log10_prefactor": 13.4}], "(Cp)*": [{"step": "(Cp)* → CHCHCHCHCH*", "rev-vdW-DF2": [0.26, 0.79, 4.8, 6.2, 7.1], "r²SCAN+rVV10": [0.16, 0.94, 3.3, 4.9, 6.0], "optB88-vdW": [0.36, 0.86, 4.1, 5.6, 6.6], "RPBE": [0.47, 0.93, 3.3, 4.9, 6.1], "bonds_at_the_saddle": "C–C 2.02 Å", "log10_prefactor": 13.1}, {"step": "(Cp)* → cyclo[CCHCHCHCH]* + H*", "rev-vdW-DF2": [0.62, 1.12, 3.0, 4.9, 6.2], "r²SCAN+rVV10": [0.69, 1.36, 0.4, 2.7, 4.4], "optB88-vdW": [0.66, 1.16, 2.5, 4.5, 5.8], "RPBE": [0.69, 1.21, 2.0, 4.0, 5.5], "bonds_at_the_saddle": "C–H 1.81 Å", "log10_prefactor": 14.7}], "CO*": [{"step": "CO* → CO(g)", "values": "as above"}, {"step": "CO* → C* + O*", "rev-vdW-DF2": [0.54, 2.28, -11.9, -7.7, -4.8], "r²SCAN+rVV10": [0.79, 2.39, -13.0, -8.7, -5.6], "optB88-vdW": [0.55, 2.31, -12.1, -7.9, -5.0], "RPBE": [0.97, 2.62, -15.5, -10.7, -7.3], "bonds_at_the_saddle": "C–O 1.80 Å", "log10_prefactor": 12.4}]}, "the_precursor_alone": {"about": "One dose and purge of the precursor on the clean face at 400 °C, in rev-vdW-DF2's simulation.", "gases_given_off_less_taken_up_per_nm2": {"CO(g)": 6.7, "H2(g)": 6.7, "CoCp(CO)2(g)": -3.4, "C2H2(g)": 0.14, "CpH(g)": 0.016}, "left_on_each_nm2": {"C*": 4.0, "CCHCC*": 3.1}, "one_of_its_routes": "CoCp(CO)2(g) → Co(s) + CCHCC* + 2 CO(g) + 2 H2(g) + C*", "steps": [{"step": "CoCp(CO)2(g) → CoCp(CO)2*", "values": "as above"}, {"step": "CoCp(CO)2* → CoCp(CO)* + CO*", "values": "as above"}, {"step": "CoCp(CO)* → Co(Cp)* + CO*", "values": "as above"}, {"step": "Co(Cp)* → Co* + (Cp)*", "values": "as above"}, {"step": "(Cp)* → CHCHCHCHCH*", "values": "as above"}, {"step": "CHCHCHCHCH* → CHCHCHCHC* + H*", "rev-vdW-DF2": [-0.18, 0.32, 10.5, 11.0, 11.4], "r²SCAN+rVV10": [0.11, 0.69, 6.6, 7.8, 8.6], "optB88-vdW": [-0.21, 0.32, 10.5, 11.0, 11.4], "RPBE": [-0.18, 0.37, 10.0, 10.6, 11.0], "bonds_at_the_saddle": "C–H 1.63 Å", "log10_prefactor": 13.9}, {"step": "CHCHCHCHC* → CHCHCCHC* + H*", "rev-vdW-DF2": [0.07, 0.57, 8.5, 9.3, 9.9], "r²SCAN+rVV10": [0.12, 0.66, 7.5, 8.5, 9.2], "optB88-vdW": [0.15, 0.66, 7.5, 8.5, 9.2], "RPBE": [0.22, 0.74, 6.7, 7.8, 8.6], "bonds_at_the_saddle": "C–H 1.63 Å", "log10_prefactor": 14.3}, {"step": "CHCHCCHC* → CHCCHC* + CH*", "rev-vdW-DF2": [0.11, 1.13, 1.8, 3.9, 5.3], "r²SCAN+rVV10": [0.35, 1.35, -0.5, 1.9, 3.6], "optB88-vdW": [0.16, 1.21, 1.0, 3.2, 4.7], "RPBE": [0.17, 1.21, 0.9, 3.1, 4.7], "bonds_at_the_saddle": "C–C 1.97 Å", "log10_prefactor": 13.8}, {"step": "CHCCHC* → CCHCC* + H*", "rev-vdW-DF2": [0.37, 1.17, 2.4, 4.4, 5.8], "r²SCAN+rVV10": [0.25, 1.31, 0.9, 3.1, 4.7], "optB88-vdW": [0.38, 1.19, 2.2, 4.2, 5.6], "RPBE": [0.41, 1.26, 1.5, 3.6, 5.1], "bonds_at_the_saddle": "C–H 1.69 Å", "log10_prefactor": 14.7}, {"step": "CO* → CO(g)", "times": "2", "values": "as above"}, {"step": "CH* → C* + H*", "rev-vdW-DF2": [0.28, 1.03, 3.3, 5.1, 6.3], "r²SCAN+rVV10": [0.4, 1.22, 1.3, 3.4, 4.9], "optB88-vdW": [0.33, 1.09, 2.7, 4.5, 5.9], "RPBE": [0.44, 1.2, 1.6, 3.6, 5.1], "bonds_at_the_saddle": "C–H 1.66 Å", "log10_prefactor": 14.2}, {"step": "2 H* → H2*, with no saddle by assumption", "times": "2", "note": "Many starts of H2* fell apart as they relaxed on the learned potential PET-MAD, so the simulation lets it split and rejoin with no saddle, beside any path that has one. DFT didn't test that.", "reaction_energy_eV": {"rev-vdW-DF2": 0.81, "r²SCAN+rVV10": 0.94, "optB88-vdW": 0.78, "RPBE": 0.78}}, {"step": "H2* → H2(g)", "times": "2", "rev-vdW-DF2": [0.29, 0.29, 11.6, 12.0, 12.3], "r²SCAN+rVV10": [0.34, 0.34, 11.0, 11.6, 11.9], "optB88-vdW": [0.22, 0.22, 12.4, 12.7, 12.9], "RPBE": [0.02, 0.02, 13.0, 13.1, 13.1], "log10_prefactor": 14.6}, {"step": "Co* → Co(s)", "values": "as above"}]}, "by_thermodynamics": {"about": "Each reactant's most favourable overall reaction by itself or with the film, whatever its rate, among the calculated solids and this network's gases, by rev-vdW-DF2's free energy at 300 °C.", "CoCp(CO)2": {"reaction": "CoCp(CO)2(g) → Co(s) + 19/4 C(s) + CO2(g) + 5/4 CH4(g)", "electronic energy, and free energy at 200, 300 and 400 °C with each gas at 1 bar, in eV": {"rev-vdW-DF2": [-3.09, -3.58, -3.67, -3.76], "r²SCAN+rVV10": [-3.39, -3.88, -3.97, -4.06], "optB88-vdW": [-3.12, -3.61, -3.7, -3.79], "RPBE": [-2.35, -2.84, -2.94, -3.02]}, "agreement": "The functionals agree on the sign at 300 °C, where they differ by up to 1.03 eV, or 29% of its mean size."}, "CH3CH2OH": {"reaction": "CH3CH2OH(g) → 1/2 CO2(g) + 3/2 CH4(g)", "electronic energy, and free energy at 200, 300 and 400 °C with each gas at 1 bar, in eV": {"rev-vdW-DF2": [-0.68, -1.36, -1.48, -1.6], "r²SCAN+rVV10": [-0.68, -1.36, -1.48, -1.6], "optB88-vdW": [-0.71, -1.4, -1.52, -1.63], "RPBE": [-0.92, -1.61, -1.72, -1.84]}, "agreement": "The functionals agree on the sign at 300 °C, where they differ by up to 0.24 eV, or 15% of its mean size."}}, "decomposition_in_the_gas": {"method": "Single points in Gaussian bases in our DFT code, on PBE0-D3(BJ) structures, for the single steps that a search with the learned potential OrbMol-v2 found likeliest. Saddles have transition-state theory's rates, and bonds that break without one a ceiling, from rejoining at every collision. The rates are for 10 Pa of the vapour in 100 Pa of N2, and are forward ones alone, so less is lost where the products rejoin. Surfaces, chains and routes of several steps aren't counted, and can be far faster. Against 5 measured rates of silanes' and aluminium alkyls' eliminations at high pressure, the rates were off by a mean factor of 18.1 in ωB97M-V, 19.8 in PBE0-D3(BJ) and 86.0 in r²SCAN-D4. As free-energy barriers, in ωB97M-V, 8 differences between them of over 0.2 eV (0.68 on average) were 29% off, and 100% had the right sign. So ωB97M-V missed our pass mark (tenfold, with differences under 50% off and 85% right in sign). No transition metal's rate was checked, nor the slowing at low pressure. These rates aren't in the simulation.", "CoCp(CO)2": {"fastest_at_400_°C": "CoCp(CO)2 → CoCp(CO) + CO", "doubts": ["Some of these results are doubtful; see the notes after them."], "log10 of a ceiling on the calculated channels' forward rate per second at 200, 300 and 400 °C": {"ωB97M-V": [4.1, 5.4, 6.0], "PBE0-D3(BJ)": [2.8, 4.5, 5.5], "r²SCAN-D4": [-2.6, 1.0, 3.4], "ωB97M(2)": [-14.5, -8.8, -4.8], "CCSD(T)": [-1.1, 2.2, 4.2]}, "notes_on_the_results": {"doubts": ["The fastest channel, CoCp(CO)2 → CoCp(CO) + CO, needs a change of spin, so its real rate may be lower by many powers of ten.", "ωB97M-V's energy of CoCp(CO)2 → CoCp(CO) + CO is 66 kJ/mol below CCSD(T)'s 187 (both electronic), so the main value is unsure.", "The energy of CoCp(CO)2 → CoCp(CO) + CO by ωB97M(2) lies 108 kJ/mol outside the other functionals' 121 to 201 (all electronic). Either side may be wrong."]}}, "CH3CH2OH": {"fastest_at_400_°C": "CH3CH2OH → C2H4 + H2O", "log10 of the calculated channels' forward rate per second at 200, 300 and 400 °C": {"ωB97M-V": [-16.4, -11.2, -7.5], "PBE0-D3(BJ)": [-16.1, -10.9, -7.2], "r²SCAN-D4": [-14.7, -9.7, -6.2], "ωB97M(2)": [-16.9, -11.6, -7.8], "CCSD(T)": [-17.1, -11.8, -7.9]}}}}, "simulated_growth": {"about": "Simulated every 25 °C. Growth is the metal's atoms a nm² in the last cycle, and counts from 0.15. It's unlimited, as in chemical vapour deposition, if it's over 30 or if a dose of the precursor by itself still deposits over a quarter as much after 200 to 1,900 s of it, on the shared steps, which lack any traps or routes that this cycle's add. That deposit may then still be changing, by tenfold or more. What one reactant deposits otherwise is named at about that share, and etching is a net loss of the metal. Such rates assume an endless supply of gas. Self-limited growth needn't be saturated, since the cycle may clear the residues that stop a reactant by itself. A window is where growth is self-limited, the metal's share of the deposit is within 9 at.% of the film's, the precursor doesn't go on depositing with its residues, and no foreign solid is named. One is named only if it's favoured at the end of every dose (in unlimited growth, of the precursor's), among the elements and the incomplete set of compounds, nearly all binary, that were calculated. The face also has to hold over one atom a nm² of each of its foreign elements, even if only in whole ligands, so a solid may be favoured within a window too. Of several, the one that gains most for each of its atoms is named, though another may be more stable. Where the cycles swing, and no solid passes that test in all of them, one that passes it in over half of them is named. All four functionals put every checked deposition from a halide, a carbonyl or RuO4 too far uphill, by about half of its enthalpy's mean size, so a lack of growth, or etching, may be false even where they agree.", "doubt": "With no Hubbard U, rev-vdW-DF2 forms CoO from its elements with a static energy of -1.58 eV, 32% less in size than r²SCAN+rVV10's -2.33, so it may miss an oxide. The precursor's carbon has no sink in the model's main runs, so any that stays shuts the face, and limits the growth by assumption. A lack of deposition by the precursor alone, or a window's upper end, is therefore no sign that it's stable. In the other limit, if its carbon can also become graphite with no barrier, which may be too easy, the precursor alone first goes on depositing at 225 °C in rev-vdW-DF2. Only bare C atoms and chains become graphite, so any other fragments can jam the face, and delay that by over 100 K. Near or below the simulated amounts of C*, DFT's layers rebuild the face or react, so their saturation is unsure, and a real face may go on reacting.", "rev-vdW-DF2": {"outcomes": {"50 to 650 °C": "no growth of Co, with solid C favoured"}, "°C": [100, 150, 200, 250, 300, 350, 400], "Co in a cycle": [0, 0, 0, 0, 0, 0, 0], "Co from the precursor alone, with no sink for its carbon": [0, 0, 0, 0, 0, 0, 0], "Co from the precursor alone, if its residues can form solids, and its carbon graphite, with no barrier": [0, 0, 0.018, 4.1, 6.5, 16, 150], "C left in broken ligands by its first dose": [9.5, 17, 17, 17, 16, 16, 16], "at_400_°C_where_the_cycles_give_no_growth": {"left_on_each_nm2": {"C*": 6.3, "CCHCC*": 2.4}}}, "r²SCAN+rVV10": {"outcomes": {"50 to 575 °C": "no growth of Co, with solid C favoured", "600 to 650 °C": "self-limited growth, with solid C favoured"}, "°C": [100, 150, 200, 250, 300, 350, 400], "Co in a cycle": [0, 0, 0, 0, 0, 0, 0], "Co from the precursor alone, with no sink for its carbon": [0, 0, 0, 0, 0, 0, 0], "Co from the precursor alone, if its residues can form solids, and its carbon graphite, with no barrier": [0, 0, 0, 0.029, 6.4, 10, 55], "earlier_cycles_that_did_grow_where_the_last_doesn't,_if_ten_or_more": {"75 °C": 31}, "C left in broken ligands by its first dose": [11, 18, 18, 18, 17, 17, 17], "at_400_°C_where_the_cycles_give_no_growth": {"left_on_each_nm2": {"CCHCC*": 4.3, "C*": 0.083}, "most_limiting_step": "CH3CH2OH* → CH3CH2O* + H*, in the dose and purge of CH3CH2OH. Its barrier on the bare face is 0.58 eV. Made ten times faster both ways, it raises the growth a few cycles later from 0.00075 to 0.0043, the most of 20 tried that pile up no residue. Over the last 20 of 200 more cycles the mean growth is 0.0043 with that haste, and 0.00075 without."}}, "optB88-vdW": {"outcomes": {"50 to 650 °C": "no growth of Co, with solid C favoured"}, "°C": [100, 150, 200, 250, 300, 350, 400], "Co in a cycle": [0, 0, 0, 0, 0, 0, 0], "Co from the precursor alone, with no sink for its carbon": [0, 0, 0, 0, 0, 0, 0], "Co from the precursor alone, if its residues can form solids, and its carbon graphite, with no barrier": [0, 0, 0, 0.14, 4.4, 17, 150], "where_the_layer_swings_from_cycle_to_cycle_so_that_the_last_ones'_mean_is_given": "625 to 650 °C", "C left in broken ligands by its first dose": [10, 17, 17, 17, 17, 16, 16], "at_400_°C_where_the_cycles_give_no_growth": {"left_on_each_nm2": {"C*": 4.5, "CCHCC*": 3.0}}}, "RPBE": {"outcomes": {"50 °C": "no growth of Co", "75 to 650 °C": "no growth of Co, with solid C favoured"}, "°C": [100, 150, 200, 250, 300, 350, 400], "Co in a cycle": [0.0097, 0.011, 0.011, 0, 0, 0, 0.021], "Co from the precursor alone, with no sink for its carbon": [0, 0.023, 0.014, 0.015, 0, 0, 0], "Co from the precursor alone, if its residues can form solids, and its carbon graphite, with no barrier": [0, 0.023, 0.014, 0.079, 0.82, 3.6, 32], "still_changing_in_the_last_cycle": "375 °C", "C left in broken ligands by its first dose": [0.02, 1.2, 10, 8.2, 7.4, 8.8, 9.8], "at_400_°C_where_the_cycles_give_no_growth": {"left_on_each_nm2": {"CCHCC*": 3.3, "C*": 2.6, "C2*": 0.22}}}, "rev-vdW-DF2, if every adsorbate crowds every other": {"50 to 650 °C": "no growth of Co, with solid C favoured"}}, "one_simulated_cycle": {"about": "Cycle 100 of rev-vdW-DF2's simulation at 400 °C, on each nm². Only the largest amounts are given.", "doses": [{"dose": "CoCp(CO)2", "gases_given_off_less_taken_up": {}, "left_after_its_purge": {"C*": 6.3, "CCHCC*": 2.4}}, {"dose": "CH3CH2OH", "gases_given_off_less_taken_up": {}, "left_after_its_purge": {"C*": 6.3, "CCHCC*": 2.4}}]}, "simulated_window_up_to_400_°C": {"rev-vdW-DF2": "none", "r²SCAN+rVV10": "none", "optB88-vdW": "none", "RPBE": "none", "agreement": "No functional has one.", "rev-vdW-DF2, if every adsorbate crowds every other": "none"}}